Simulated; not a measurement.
{"formula": "CsInTe2", "space_group": "C2/c", "property": "the gap in a hybrid whose exact exchange follows the crystal's screening at every distance", "method": {"name": "a range-separated dielectric-dependent hybrid, starting from the crystal as relaxed in r²SCAN+rVV10", "program": "dft", "run_in": "DD-RSH-CAM with spin–orbit coupling", "in_general": "DD-RSH-CAM (Chen et al., 2018, Phys. Rev. Materials 2, 073803) has full exact exchange at short range, and at long range a share 1/ε∞, by r²SCAN. Elements beyond Ni bring spin–orbit coupling, except beside some lanthanides. Zero-point motion is omitted. On 37 semiconductors without O or Cu, at measured cells, its mean error was 0.16 eV, and plain HSE06's 0.22. Many oxides' gaps are 0.5 to 1 eV too wide. The DFT code gives the permittivity, the screening and the levels. Our own scripts fit the range, and find the band edges, taking levels between the k-mesh's points from a like hybrid of shorter range."}, "structure": {"cell": {"a": 12.387, "b": 12.387, "c": 18.161, "beta": 99.83}, "sites": [["Cs", "8f", 0.0354, 0.1874, 0.3966], ["Cs", "8f", 0.2158, 0.4368, 0.1125], ["In", "8f", 0.1028, 0.1871, 0.6647], ["In", "8f", 0.1463, 0.4368, 0.8334], ["Te", "4e", 0, 0.4209, 0.25], ["Te", "4e", 0, 0.9542, 0.25], ["Te", "8f", 0.0471, 0.3127, 0.9314], ["Te", "8f", 0.2042, 0.0606, 0.5679], ["Te", "8f", 0.2337, 0.188, 0.2513]], "relaxed_in": "r²SCAN+rVV10", "starting_structure": "a measured one from the Crystallography Open Database"}, "values": {"band_gap_by_DD-RSH-CAM_in_eV": 2.67, "excess_of_the_least_direct_gap_over_the_band_gap_by_DD-RSH-CAM_in_eV": 0, "electronic_permittivity_by_r²SCAN": 5.36, "inverse_range_of_the_screening_in_Å⁻¹": 1.09}, "notes_on_the_results": {"notes": ["The DFT code calculated the crystal as relaxed in r²SCAN+rVV10, with no atom moved, and made its orbitals self-consistent in the dielectric-dependent hybrid DD-RSH-CAM. Here its share of exact exchange falls from 100% at short range to 18.6% at long range, and the rest is PBE's. The share is half way down when two electrons are 0.44 Å apart.", "The share at long range is the inverse of the electronic permittivity, which by perturbation theory in r²SCAN is 5.36, the mean of the principal values 4.82, 5.63 and 5.64.", "The inverse range, μ = 1.09 Å⁻¹, is fitted to the screening, as calculated at 3098 wavevectors in the random-phase approximation on r²SCAN's bands.", "Band gap in DD-RSH-CAM, with spin–orbit coupling: 2.67 eV, direct, at Γ. Without the coupling the band gap is 2.94 eV."]}, "run_times": {"this_calculation": ["r²SCAN DFPT permittivity and Born charges with their ground state (32 atoms, 16 k-points, further k-points of its own for the field's response): 5.9 min on 16 vCPUs (Intel Xeon).", "RPA@r²SCAN dielectric matrix at one q-point with its ground state (32 atoms, 1 k-point, 5,727 empty bands, 100 eV screening cutoff): 47 min on 16 vCPUs (Intel Xeon).", "DD-RSH-CAM single point (32 atoms, 4 k-points): 7.0 min on 32 vCPUs (Intel Xeon).", "DD-RSH-CAM's screened stand-in single point with band energies (32 atoms, 4 k-points, bands at 3 k-points): 5.2 min on 32 vCPUs (AMD EPYC).", "r²SCAN+SOC single point with band energies (32 atoms, 9 k-points, with a search for the band edges over many further k-points): 66 s on 16 vCPUs (Intel Xeon).", "DD-RSH-CAM+SOC single point (32 atoms, 4 k-points): 1.7 h on 32 vCPUs (Intel Xeon).", "Together these used 75 vCPU-hours."]}}